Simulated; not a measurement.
{"formula": "Ca6RhPd5", "space_group": "Cmmm", "property": "Bader charges", "method": {"name": "r²SCAN, with Bader's analysis of the density", "program": "our DFT code", "known_error": "In our tests on over 100 crystals, our DFT code's and VASP's mean charges of an element differed by 0.01 e in the median, and by about 0.3 e at most, in perchlorates, where our DFT code's match a calculation with all the electrons."}, "notes": ["A Bader charge is not an oxidation state: in a salt it's usually smaller, and in an alloy it also counts how the atoms share the space.", "Our own script averages the atoms' charges, and gives any maximum of the density on a bond between two like atoms of a non-metal or metalloid to those atoms.", "Electrons between the atoms, as in an electride, count as an atom's unless the density has a maximum there."], "structure": {"cell": {"a": 4.925, "b": 14.769, "c": 6.972}, "sites": [["Ca", "4k", 0, 0, 0.2472], ["Ca", "8n", 0, 0.3353, 0.2489], ["Rh", "2b", 0.5, 0, 0], ["Pd", "2c", 0.5, 0, 0.5], ["Pd", "4i", 0, 0.1667, 0], ["Pd", "4j", 0, 0.1682, 0.5]], "relaxed_in": "r²SCAN", "starting_structure": "a calculated one from the Alexandria database"}, "values": {"mean_charges_e": {"Ca": 1.32, "Rh": -1.46, "Pd": -1.29}, "mean_basin_volumes_Å3": {"Ca": 13.3, "Rh": 29.5, "Pd": 28.8}}, "ground_state": {"method": "r²SCAN", "program": "our DFT code", "energy_above_hull_meV_per_atom": 37, "magnetic_order": "none"}, "run_times": {"this_property": ["Our DFT code, r²SCAN single point with Bader charges (12 atoms, 360 k-points): 10 s on 16 vCPUs (AMD EPYC)."]}}